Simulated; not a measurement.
{"formula": "La8Co3Ir", "space_group": "Cm", "property": "plasma frequency and Fermi velocity", "method": {"name": "r²SCAN", "program": "The DFT code and BoltzTraP2 26.3.1", "known_error": "In our tests on 28 metals, its plasma frequencies missed the measured ones by 13% in the median and were mostly too high, most of all in the magnets Fe and FeSn, at 1.7 and 2.6 times the measured."}, "notes": ["BoltzTraP2 interpolated the bands from 1171 irreducible k-points. The sums over the Fermi surface are at 300 K, without spin–orbit coupling. The plasma frequency is Drude's, unscreened. All electrons are taken to have one mean free path λ, which isn't calculated. Correlations that make electrons heavier are left out.", "The remaining notes are on the crystal's structure and ground state.", "r²SCAN puts the magnetic metals Cr, Fe and Co too low in energy beside many of their compounds, so one that has been made can seem unstable, most of all where that element is among its competing phases."], "values": {"plasma_frequency_eV": 2.14, "rms_fermi_velocity_1e5_m_per_s": 2.91, "resistivity_times_mean_free_path_1e-16_ohm_m2": 33.1, "lowest_plasma_frequency_eV": 1.66, "highest_plasma_frequency_eV": 2.49, "resistivity_times_mean_free_path_along_best_axis_1e-16_ohm_m2": 25.7, "resistivity_times_mean_free_path_along_worst_axis_1e-16_ohm_m2": 49.7}, "structure": {"cell": {"a": 16.863, "b": 5.615, "c": 8.975, "beta": 108.25}, "sites": [["La", "2a", 0, 0, 0], ["La", "2a", 0.1005, 0, 0.6708], ["La", "2a", 0.2051, 0, 0.3636], ["La", "2a", 0.306, 0, 0.0082], ["La", "2a", 0.4304, 0, 0.6865], ["La", "2a", 0.5381, 0, 0.318], ["La", "2a", 0.7766, 0, 0.7061], ["La", "2a", 0.8853, 0, 0.3492], ["Co", "2a", 0.056, 0, 0.3196], ["Co", "2a", 0.2605, 0, 0.7195], ["Co", "2a", 0.952, 0, 0.7209], ["Ir", "2a", 0.3676, 0, 0.3311]], "relaxed_in": "r²SCAN", "starting_structure": "a calculated one from the Alexandria database"}, "ground_state": {"method": "r²SCAN", "program": "dft", "energy_above_hull_meV_per_atom": 146, "magnetic_order": "none"}, "notes_on_the_results": {"notes": ["The plasma frequency is 2.49 eV along b, 2.20 at 7° from c and 1.66 at 7° from the normal to the bc plane, with a root mean square of 2.14. On their own k-mesh, these sums have 0.70 states per eV and atom at the Fermi level.", "The resistivity times λ is 25.7 × 10⁻¹⁶ Ω m² along b, 31.6 at 9° from the normal to the ab plane and 49.7 at 9° from a, with a harmonic mean of 33.1."]}, "run_times": {"this_property": ["r²SCAN single point with band energies, 8 runs (12 atoms, 135 k-points): from 45 s to 3.0 min (both of those: bands at 320 k-points) on 16 vCPUs, summing to 12 min.", "BoltzTraP2, band interpolation and Boltzmann transport, 4 runs (12 atoms, 8 bands): from 2 s (64 irreducible k-points) to 7 s (1,171 irreducible k-points) on 4 vCPUs (AMD EPYC), summing to 14 s.", "Together these used 3.3 vCPU-hours."]}}